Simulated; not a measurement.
{"formula": "NiPt12Cu6", "space_group": "R-3", "property": "electric field gradients and quadrupole couplings", "method": {"name": "r²SCAN", "program": "our DFT code", "known_error": "These runs use our DFT code's usual PAW data, as the ground state did."}, "notes": ["The gradients are for atoms at rest. Vzz is the tensor's principal value of largest size. A coupling is the size of eQVzz/h, for the isotope's tabulated quadrupole moment Q (Stone, IAEA, INDC(NDS)-0833, 2021). A site's number counts its element's sites in the structure's order.", "Spin–orbit coupling is left out, which can move the gradients at and beside Pt. In our tests it moved some heavy elements' by next to nothing, and Bi's in Bi₂Se₃ by over half.", "The gradients are those of the magnetic state, whose order, uneven filling of the orbitals or slight distortion can give a site a gradient or an asymmetry that the structure's symmetry forbids. Where it makes a site's atoms differ, the largest is given. An NQR line leaves out the hyperfine field of that order, which would split it.", "The remaining notes are on the crystal's structure and ground state.", "r²SCAN can give a metal moments that are too large, or that the real one lacks, and can choose the wrong order."], "caution": "Some of these results are doubtful; see the notes after them.", "values": {"sites": {"Ni": {"Vzz_1e21_V_per_m2": 5.62, "asymmetry": 0.0, "isotope": "61Ni", "quadrupole_coupling_size_MHz": 22.0, "highest_NQR_line_MHz": 11.0}, "Pt1": {"Vzz_1e21_V_per_m2": 3.36, "asymmetry": 0.87, "Vzz_axis": "at 54° to its shortest bond (to Cu)"}, "Pt2": {"Vzz_1e21_V_per_m2": 2.8, "asymmetry": 0.49, "Vzz_axis": "at 53° to its shortest bond (to Pt)"}, "Cu": {"Vzz_1e21_V_per_m2": 0.81, "asymmetry": 0.87, "isotope": "63Cu", "quadrupole_coupling_size_MHz": 4.32, "highest_NQR_line_MHz": 2.42}}}, "structure": {"cell": {"a": 11.781, "c": 6.64}, "sites": [["Ni", "3a", 0, 0, 0], ["Pt", "18f", 0.0172, 0.1423, 0.6663], ["Pt", "18f", 0.07, 0.5621, 0.6686], ["Cu", "18f", 0.0355, 0.2825, 0.3332]], "relaxed_in": "r²SCAN", "starting_structure": "a calculated one from the Alexandria database"}, "ground_state": {"method": "r²SCAN", "program": "our DFT code", "energy_above_hull_meV_per_atom": 34, "magnetic_order": "ferromagnetic"}, "notes_on_the_results": {"notes": ["The gradient at Pt1 and Pt2 is what is left of large parts that cancel.", "The gradient at Ni is less sure than the known error says. In our repeats of gradients over 0.3 × 10²¹ V/m² that passed our other checks, our DFT code's and VASP's sizes differed by over a quarter at 17 of 48 sites of Ni, against 4% of the sites of most other elements.", "At Ni and Cu, a coarser mesh of k-points may change the gradient by up to a quarter, or by 0.04 × 10²¹ V/m² where it is small.", "We haven't compared a gradient at Pt1 and Pt2 with measurement, so the known error doesn't cover it.", "Where the asymmetry is near 1, Vzz's sign and axis say little."]}, "run_times": {"this_property": ["Our DFT code, r²SCAN single point with electric field gradients (19 atoms, 864 k-points, spin-polarised): 11 min on 16 vCPUs (Intel Xeon).", "Our DFT code, r²SCAN single point with electric field gradients on a coarser k-mesh as a check (19 atoms, 392 k-points, spin-polarised): 2.5 min on 16 vCPUs (Intel Xeon).", "Together these used 3.7 vCPU-hours."]}}